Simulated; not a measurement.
{"formula": "Ti3NiAl2N", "space_group": "Fd-3m", "property": "electric field gradients and quadrupole couplings", "method": {"name": "r²SCAN", "program": "our DFT code", "known_error": "In our tests on 74 crystals, 83 quadrupole couplings of various elements lay typically 10% from the measured ones, and within 25% four times in five, though small ones can be far off."}, "notes": ["The gradients are for atoms at rest. Vzz is the tensor's principal value of largest size. A coupling is the size of eQVzz/h, for the isotope's tabulated quadrupole moment Q (Stone, IAEA, INDC(NDS)-0833, 2021).", "The gradient at Ni is less sure than the known error says. In our repeats of gradients over 0.3 × 10²¹ V/m² that passed our other checks, our DFT code's and VASP's sizes differed by over a quarter at 17 of 48 sites of Ni and 12 of 44 of Ir, against 4% of all others."], "caution": "Some of these results are doubtful; see the notes after them.", "values": {"sites": {"Ti": {"Vzz_1e21_V_per_m2": -2.64, "asymmetry": 0.48, "isotope": "49Ti", "quadrupole_coupling_size_MHz": 15.8, "highest_NQR_line_MHz": 3.3}, "Ni": {"Vzz_1e21_V_per_m2": -3.54, "asymmetry": 0.0, "isotope": "61Ni", "quadrupole_coupling_size_MHz": 13.8, "highest_NQR_line_MHz": 6.92}, "Al": {"Vzz_1e21_V_per_m2": -0.14, "asymmetry": 0.0, "Vzz_axis": "along ⟨111⟩", "isotope": "27Al", "quadrupole_coupling_size_MHz": 0.49, "highest_NQR_line_MHz": 0.147}, "N": {"Vzz_1e21_V_per_m2": -0.66, "asymmetry": 0.0, "isotope": "14N", "quadrupole_coupling_size_MHz": 0.326, "highest_NQR_line_MHz": 0.244}}}, "structure": {"origin_choice": 2, "cell": {"a": 11.318}, "sites": [["Ti", "48f", 0.4397, 0.125, 0.125], ["Ni", "16c", 0, 0, 0], ["Al", "32e", 0.2074, 0.2074, 0.2074], ["N", "16d", 0.5, 0.5, 0.5]], "relaxed_in": "r²SCAN", "starting_structure": "a measured one from the Crystallography Open Database"}, "ground_state": {"method": "r²SCAN", "program": "our DFT code", "energy_above_hull_meV_per_atom": 0, "magnetic_order": "none"}, "notes_on_the_results": {"notes": ["At Al, a coarser mesh of k-points changes the gradient by 6%.", "Among the atoms of Al, Vzz lies along 4 different directions.", "By Löwdin's projections, Al's p orbital along the axis of Vzz holds 0.86 electrons, and the two across it 0.92 each on average. These counts move charge from anions to cations, so they compare only between sites with like neighbours, and to about 0.03 electron. In our tests an imbalance of under 0.2 electron followed the gradient poorly.", "At Ti, Ni and N, a coarser mesh of k-points may change the gradient by up to a quarter, or by 0.04 × 10²¹ V/m² where it is small."]}, "run_times": {"this_property": ["Our DFT code, r²SCAN single point with electric field gradients (28 atoms, 7×7×7 k-mesh): 8 s on 16 vCPUs (AMD EPYC).", "Our DFT code, r²SCAN single point with electric field gradients (28 atoms, 5×5×5 k-mesh): 14 s on 4 vCPUs (AMD EPYC).", "Our DFT code, r²SCAN single point (28 atoms, 6×6×6 k-mesh): 26 s on 4 vCPUs (AMD EPYC).", "Together these used 4.8 vCPU-minutes."]}}